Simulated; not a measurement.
{"film": "amorphous In–Zn oxide (In:Zn = 5:1)", "defect": "one added H", "method": "Plane-wave PAW DFT in VASP 6.6.1, with the potentials In_d, Ga_d_GW, Zn, O and H, at 450 eV, in a periodic amorphous cell of about 72 metal atoms, made self-consistent at the one k-point (¼, ¼, ¼). Each run begins with a rough one in PBEsol, which in a charged cell gives a BRMIX warning, as it starts from neutral atoms. Every run is a single point at a structure that r²SCAN relaxed in our DFT code, in a cell that a learned potential had quenched. A defect's structure is a minimum from a search about one site. It needn't be the lowest there, nor its charge the stable one. The cell has one defect for about 100 O, and a uniform background cancels any charge. Its O are matched to the perfect film's by the least movement, which also names any vacant site, and a distance from the defect is from the nearest of that site and its H. r²SCAN and LAK are meta-GGAs, and HSE06 is a screened hybrid. A shift is a core electron's binding energy, as XPS sees it, less its element's mean in the perfect cell. An initial-state shift has no hole, and is that of the depth of r²SCAN's 1s level, for the metals too. A shift with the hole comes from the cost in total energy of taking an electron from one atom's O 1s, In 3d, Ga 2p or Zn 2p shell and out of the cell, while the valence electrons relax, without spin, and the atoms and the other core electrons are held. That cost less the 1s level's depth is set against its mean over eight O, or two atoms of that metal, drawn at random from the perfect cell, and the difference is added to the initial-state shift. A defect's cell is aligned with the perfect one on the levels of the half of the atoms that lie furthest from the defect. The atoms described are any hydroxyl's O, the nearest metal to any H on metal and, where electrons are trapped, the nearby metal or pair of metals whose spheres gain most s electrons in r²SCAN. Beside an H, those must also match the metals that hold the electrons in our DFT code. If that leaves no O or no metal, the most changed one is added, which is that within 4 Å whose 1s level the defect moves most, up or down. In, Ga and Zn count as bonded to O within 2.65, 2.35 and 2.5 Å, and to H within 2.45, 2.2 and 2.25, and H to O within 1.3.", "film's_making": "The film is modelled by 7 cubic, periodic and stoichiometric cells of 174 atoms, with no surface and no hydrogen of their own. A learned potential cooled each from a melt, at 30 K/ps from 1,900 to 700 K, at no pressure. Most compositions were cooled more slowly, but those like this one then tend to crystallise. 1 more of this film's cells was dropped for beginning to crystallise. r²SCAN relaxed the cells to zero pressure, though a cube keeps a shear stress of about 1 GPa, and aged them: it put a vacancy (neutral, and +2) or a proton at each O, or a hydride beside each metal atom, relaxed, undid that and relaxed again, and kept any form that was over 0.04 eV lower with no O–O or metal–metal bond. A wider search can still find lower ones. A sputtered or ALD film isn't made so, and its structure may differ.", "known_errors": "An initial-state shift can have the wrong sign beside a defect: in our first 450 or so defects, r²SCAN's hole added 0.4 to 1.0 eV at a hydroxyl, and took 0.3 to 1.0 eV from a metal with trapped electrons, 0.2 ± 0.1 from a hydride's metal and 0.1 ± 0.2 from an O beside a vacancy. Beside a charged defect that was alone, with no free carriers, the shifts would be roughly 0.2 eV higher for each positive charge and lower for each negative one, which can be 100% of them, and that isn't added. The few drawn atoms leave the zero of the shifts with a hole unsure by about 0.04 eV, or 8% of a shift of 0.5 eV. In five defects' cells, a cutoff of 600 eV or four k-points moved r²SCAN's shifts by at most 0.01 eV, or 2% of their mean size. Between gases, such shifts were within about 5% of those of PySCF with all electrons, though each metal had only two or three gases. No larger cell was tried, and no second code has repeated a film.", "lab_check": "Against hydroxyls' measured O 1s shifts in eight crystalline hydroxides and oxyhydroxides, r²SCAN's were 14% (0.16 eV) off on average, mostly too small, which passes our bar of 25%. LAK's and HSE06's were 12% off. In amorphous InGaZnO₄, ZnGa₂O₄ and ZnAl₂O₄, seven separations of O 1s from a metal's line, less the same in that metal's own oxide, were 92% (0.23 eV) off in r²SCAN, which misses that bar, though the sources themselves scatter by 0.1 to 0.3 eV. The shifts of metal–metal bonds in GaSe and InSe had the right sign and were 33% too small, but are too few for a test. No shift at a vacancy or a hydride was checked.", "series": "XPS shifts: added H atoms in amorphous In–Zn oxide (In:Zn = 5:1)", "cell": {"name": "cell 3, site 164", "atoms_with_no_defect": "In60 Zn12 O102", "side_Å": 13.24, "film's_density_g/cm³": 6.63}, "charge": "−1", "hydrogen_is": "H on metal", "atoms_within_4_Å_of_the_defect_or_described_below,_by_their_numbers_in_this_cell,_xyz_in_Å": "H 174: 0.00 0.00 0.00; In 45: -1.04 -1.28 0.44; O 165: -0.30 2.23 -0.08; In 38: 1.61 1.63 -0.94; O 101: 1.46 -1.29 1.61; O 110: -0.38 -1.74 -2.16; O 164: 2.30 -0.37 -1.61; O 83: -2.89 -0.16 0.14; In 39: -2.29 1.88 0.93; In 24: 2.63 -1.92 0.04; O 153: -1.16 -1.67 2.58; In 11: 2.29 0.51 2.41; O 172: 0.50 1.98 -2.71; O 126: 2.97 1.52 0.71; In 10: -1.45 2.32 -2.11; O 112: -1.77 -3.14 -0.07; O 149: -2.35 0.45 -2.72; O 99: -1.86 1.52 2.91; In 28: 1.51 -1.97 -3.02; In 21: -0.70 0.07 3.89", "about_this_form": ["A wider search in r²SCAN has since found a lower form at this site and charge.", "This form came from a search for H on metal, which usually isn't the lowest at this charge: in r²SCAN a hydroxyl beside a metal–metal bond is often lower.", "The film doesn't go back once this defect is undone, so its changes include a lasting rearrangement."], "atoms": [{"line": "O 1s of atom 164", "is": "the most changed O within 4 Å", "neighbours_(and_how_many_O_each_metal_has)": "Zn at 1.98 Å (4 O), In at 2.22 Å (5 O), In at 2.27 Å (6 O), In at 2.29 Å (5 O)", "from_the_defect_Å": 2.83, "in_the_perfect_film": "Zn at 1.93 Å (5 O), In at 2.10 Å (5 O), In at 2.14 Å (6 O)", "moved_from_there_Å": 0.34, "initial-state_shift_in_r²SCAN_eV": 0.08, "of_which_the_change_from_the_perfect_film_eV": 0.8, "shift_with_the_hole_eV": {"r²SCAN": -0.01, "LAK": -0.02, "HSE06": -0.01}}, {"line": "In 3d of atom 45", "is": "the nearest metal to an H on metal", "neighbours": "O at 2.06, 2.18 and 2.18 Å; H at 1.71 Å; nearest metal In at 3.39 Å", "from_the_defect_Å": 1.71, "in_the_perfect_film": "O at 2.10, 2.14, 2.17, 2.20 and 2.23 Å; nearest metal In at 3.22 Å", "moved_from_there_Å": 0.2, "initial-state_shift_in_r²SCAN_eV": 0.17, "of_which_the_change_from_the_perfect_film_eV": -0.22, "shift_with_the_hole_eV": {"r²SCAN": -0.06, "LAK": -0.06, "HSE06": -0.07}}], "other_atoms_within_4_Å": {"columns": "the atom (and its neighbours), its distance from the defect in Å, its initial-state shift in r²SCAN, and the change in that from the perfect film, in eV", "rows": ["O 165 (In3Zn) 2.25 -0.26 -0.10", "In 38 (5 O) 2.47 0.28 0.40", "O 101 (In3, was In4) 2.52 -0.05 -0.35", "O 110 (In3, was In4) 2.80 -0.51 -0.56", "O 83 (In4) 2.89 -0.11 -0.25", "In 39 (6 O) 3.11 -0.06 0.08", "In 24 (5 O) 3.26 0.28 -0.13", "O 153 (In4) 3.28 0.11 -0.12", "In 11 (5 O) 3.36 -0.10 -0.02", "O 172 (In4) 3.40 0.00 -0.02", "O 126 (In3, was In4) 3.41 0.19 0.02", "In 10 (6 O) 3.46 -0.10 0.00", "O 112 (In3) 3.61 -0.11 0.17", "O 149 (In4, was In3) 3.62 -0.16 -0.06", "O 99 (In4) 3.77 -0.11 -0.05", "In 28 (6 O) 3.90 -0.14 -0.12", "In 21 (5 O) 3.96 -0.33 -0.08"]}, "initial-state_shifts_in_r²SCAN_of_the_cell's_102_O": {"mean_change_from_the_perfect_film_of_the_11_within_4_Å_eV": -0.05, "greatest_eV": {"here": 0.67, "at_the_same_sites_in_the_perfect_film": 0.75}, "number_over_+0.8_eV": {"here": 0, "at_the_same_sites_in_the_perfect_film": 0}}, "rough_addition_to_the_shifts_beside_the_defect_if_it_were_alone,_with_no_background_or_free_carriers,_as_a_point_charge_in_the_film's_calculated_static_permittivity_eV": -0.16, "mean_seconds_for_one_hole_on_16_vCPUs,_with_the_last_two_starting_from_r²SCAN's_orbitals": {"the start in PBEsol": 259, "r²SCAN": 412, "LAK": 588, "HSE06": 2518}, "run_times": ["r²SCAN ground state, with core levels and field gradients, in VASP, 2 runs (174 to 175 atoms): 604 to 747 s each on 16 vCPUs (AMD EPYC).", "single points with a core hole in r²SCAN, then LAK, then HSE06, in VASP, 2 runs (175 atoms): 3,242 to 4,315 s each on 16 vCPUs (AMD EPYC, Intel Xeon).", "LAK ground state, with core levels and field gradients, in VASP (175 atoms): 718 s on 16 vCPUs (AMD EPYC).", "HSE06 ground state, with core levels and field gradients, in VASP (175 atoms): 2,188 s on 16 vCPUs (Intel Xeon)."]}